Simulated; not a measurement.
{"formula": "Sn4SeBr6", "space_group": "Cm", "property": "Bader charges", "method": {"name": "r²SCAN+rVV10, with Bader's analysis of the density", "program": "our DFT code", "known_error": "In our tests on over 100 crystals, our DFT code's and VASP's mean charges of an element differed by 0.01 e in the median, and by about 0.3 e at most, in perchlorates, where our DFT code's match a calculation with all the electrons."}, "notes": ["Sites are numbered by element in the order of the structure's list, and are given only where an element's atoms differ by 0.05 e or more.", "A Bader charge is not an oxidation state: in a salt it's usually smaller, and in an alloy it also counts how the atoms share the space.", "Our own script averages the atoms' charges, and gives any maximum of the density on a bond between two like atoms of a non-metal or metalloid to those atoms.", "The values leave out spin–orbit coupling.", "The remaining notes are on the crystal's structure and ground state.", "The gap of a halide in r²SCAN+rVV10 is typically 25 to 35% too narrow, by our tests."], "caution": "The crystal's structure or ground state is in some doubt; see the notes after the results.", "values": {"mean_charges_e": {"Sn": 1.14, "Se": -0.88, "Br": -0.61}, "charges_of_unlike_sites_e": {"Sn1": 1.19, "Sn2": 1.04, "Sn3": 1.2, "Sn4": 1.12}, "mean_basin_volumes_Å3": {"Sn": 24.8, "Se": 33.5, "Br": 33.8}}, "structure": {"cell": {"a": 18.775, "b": 4.18, "c": 10.081, "beta": 121.64}, "sites": [["Sn", "2a", 0, 0, 0], ["Sn", "2a", 0.2399, 0, 0.4705], ["Sn", "2a", 0.4818, 0, 0.4848], ["Sn", "2a", 0.7391, 0, 0.9054], ["Se", "2a", 0.7293, 0, 0.6299], ["Br", "2a", 0.0494, 0, 0.3122], ["Br", "2a", 0.1036, 0, 0.7548], ["Br", "2a", 0.3711, 0, 1.0132], ["Br", "2a", 0.4239, 0, 0.6914], ["Br", "2a", 0.6221, 0, 0.0999], ["Br", "2a", 0.8589, 0, 0.3382]], "relaxed_in": "r²SCAN+rVV10", "starting_structure": "a calculated one from the Alexandria database"}, "ground_state": {"method": "r²SCAN+rVV10", "program": "our DFT code", "energy_above_hull_meV_per_atom": 36, "magnetic_order": "none"}, "notes_on_the_results": {"notes": ["The remaining notes are on the crystal's structure and ground state.", "The crystal's relaxation moved far from the starting structure."]}, "run_times": {"this_property": ["Our DFT code, r²SCAN+rVV10 single point with Bader charges (11 atoms, 120 k-points): 24 s on 16 vCPUs (Intel Xeon)."]}}